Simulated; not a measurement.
{"formula": "Ca2PdBi2", "space_group": "C2/m", "property": "electric field gradients and quadrupole couplings", "method": {"name": "r²SCAN+rVV10", "program": "our DFT code", "known_error": "In our tests on 74 crystals, 83 quadrupole couplings of various elements lay typically 10% from the measured ones, and within 25% four times in five, though small ones can be far off."}, "notes": ["The gradients are for atoms at rest. Vzz is the tensor's principal value of largest size. A coupling is the size of eQVzz/h, for the isotope's tabulated quadrupole moment Q (Stone, IAEA, INDC(NDS)-0833, 2021, and for Bi arXiv:2503.19488). A site's number counts its element's sites in the structure's order. The gradients are calculated with harder PAW data than usual, which can change the gradients at elements other than Bi by about a tenth.", "Spin–orbit coupling is left out, which can move the gradients at and beside Bi. In our tests it moved some heavy elements' by next to nothing, and Bi's in Bi₂Se₃ by over half.", "The gradient at Pd is what is left of large parts that cancel. In our repeats of gradients over 0.3 × 10²¹ V/m² that passed our other checks, our DFT code's and VASP's sizes differed by over a quarter at 3 of 36 sites of Pd and 12 of 55 of Pt."], "caution": "Some of these results are doubtful; see the notes after them.", "structure": {"cell": {"a": 11.562, "b": 4.579, "c": 11.386, "beta": 115.45}, "sites": [["Ca", "4i", 0.0119, 0, 0.3416], ["Ca", "4i", 0.1736, 0, 0.1155], ["Pd", "4i", 0.3026, 0, 0.6686], ["Bi", "4i", 0.3392, 0, 0.4275], ["Bi", "4i", 0.4589, 0, 0.1215]], "relaxed_in": "r²SCAN+rVV10", "starting_structure": "a calculated one from the Alexandria database"}, "values": {"sites": {"Ca1": {"Vzz_1e21_V_per_m2": 1.59, "asymmetry": 0.31, "isotope": "43Ca", "quadrupole_coupling_size_MHz": 1.57, "highest_NQR_line_MHz": 0.333}, "Ca2": {"Vzz_1e21_V_per_m2": -1.08, "asymmetry": 0.14, "isotope": "43Ca", "quadrupole_coupling_size_MHz": 1.06, "highest_NQR_line_MHz": 0.227}, "Pd": {"Vzz_1e21_V_per_m2": 4.33, "asymmetry": 0.61, "isotope": "105Pd", "quadrupole_coupling_size_MHz": 69.0, "highest_NQR_line_MHz": 19.5}, "Bi1": {"Vzz_1e21_V_per_m2": 38.5, "asymmetry": 0.07, "Vzz_axis": "at 69° to its shortest bond (to Pd)", "isotope": "209Bi", "quadrupole_coupling_size_MHz": 393, "highest_NQR_line_MHz": 65.4}, "Bi2": {"Vzz_1e21_V_per_m2": 60.9, "asymmetry": 0.47, "Vzz_axis": "at 78° to its shortest bond (to Pd)", "isotope": "209Bi", "quadrupole_coupling_size_MHz": 621, "highest_NQR_line_MHz": 102}}}, "ground_state": {"method": "r²SCAN+rVV10", "program": "our DFT code", "energy_above_hull_meV_per_atom": 55, "magnetic_order": "none"}, "notes_on_the_results": {"notes": ["By Löwdin's projections, Bi1's p orbital along the axis of Vzz holds 1.11 electrons, and the two across it 1.29 each on average; Bi2's p orbital along the axis of Vzz holds 1.10 electrons, and the two across it 1.40 each on average. These counts move charge from anions to cations, so they compare only between sites with like neighbours, and to about 0.03 electron. In our tests such counts followed large changes of a gradient, but not always those of about 10%.", "At Ca1, Ca2 and Pd, a coarser mesh of k-points may change the gradient by up to a quarter, or by 0.04 × 10²¹ V/m² where it is small."]}, "run_times": {"this_property": ["Our DFT code, r²SCAN+rVV10 single point with electric field gradients, 2 runs (10 atoms, 800 eV cutoff): 80 s (800 k-points) and 2.2 min (1,512 k-points) on 16 vCPUs (AMD EPYC).", "Our DFT code, r²SCAN+rVV10 single point (10 atoms, 384 k-points): 21 s on 16 vCPUs (AMD EPYC).", "Together these used 62 vCPU-minutes."]}}